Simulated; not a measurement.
{"formula": "Rb2Pb(SeO3)2", "space_group": "R-3m", "property": "band gap", "method": {"name": "HSE06, without phonons or spin–orbit coupling, but for the values that name the coupling", "program": "dft", "known_error": "In our tests on 56 compounds of Tl, Pb or Bi, HSE06 without spin–orbit coupling missed the measured gap by 0.5 eV on average, and was usually too wide."}, "notes": ["HSE06's band edges were sought on its k-mesh, at points where the ground state's bands lie at or near their edges, and where its own levels pointed to a narrower gap. So a place that symmetry doesn't fix is usually taken from those bands, and is only rough.", "The change that spin–orbit coupling makes to the gap is from HSE06 made self-consistent with it.", "In our tests on 16 gaps under 4 eV, HSE06 with the coupling was 0.2 eV narrower than measured on average, and it can be 1 eV narrower in an ionic crystal.", "Coordinates of k are in the reciprocal axes of the conventional cell."], "values": {"band_gap_eV": 4.33, "gap_type": "indirect", "valence_top_at": "near k = (0.29, 0.38, 0.69)", "conduction_bottom_at": "zone-boundary point k = (0, 0, 1.5)", "least_direct_gap_eV": 4.77, "least_direct_gap_at": "zone-boundary point k = (0, 0, 1.5)", "band_gap_with_spin_orbit_eV": 3.99, "least_direct_gap_with_spin_orbit_eV": 4.44}, "structure": {"cell": {"a": 5.963, "c": 20.373}, "sites": [["Rb", "6c", 0, 0, 0.198], ["Pb", "3a", 0, 0, 0], ["Se", "6c", 0, 0, 0.3828], ["O", "18h", 0.1496, 0.8504, 0.5826]], "relaxed_in": "r²SCAN", "starting_structure": "a calculated one, made by putting other elements into a structure from the Materials Project or the Crystallography Open Database and relaxing it with the learned potential PET-OMat"}, "ground_state": {"method": "r²SCAN", "program": "dft", "energy_above_hull_meV_per_atom": 0, "band_gap_eV": 3.58, "band_gap_with_spin_orbit_eV": 3.24, "magnetic_order": "none"}, "run_times": {"this_property": ["HSE06 single point with band energies, 2 runs (11 atoms, 25 k-points): 12 s (bands at 5 k-points) and 25 s (bands at 3 k-points) on 16 vCPUs.", "HSE06+SOC single point with band energies (11 atoms, 25 k-points, bands at 3 k-points): 77 s on 16 vCPUs (AMD EPYC).", "Together these used 30 vCPU-minutes."]}}